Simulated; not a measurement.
{"formula": "Cu2HgSnS4", "space_group": "I-42m", "property": "point defect", "of": {"defect": "Sn on Cu's site"}, "method": {"name": "HSE06 supercell at one k-point, with the atoms held where r²SCAN left them after a search in PBEsol, and corrected for its size", "program": "VASP 6.6.1, with our DFT code for the band gap and the permittivities, our DFT code for the step to the valence-band top, and pydefect 0.10.1 for the correction", "known_error": "This sort of defect wasn't checked systematically, but donors' levels deeper than 0.1 eV were 0.3 eV from measured ones on average, and anion vacancies' 0.5 eV; those tests had no host whose gap r²SCAN closes. Any check of this hybrid's levels against measurement, here or in the notes, used r²SCAN's step from the supercell's highest filled level to the valence-band top. None was repeated with the hybrid's own step, which is used here. That step is calculated in our DFT code, and is taken to be the same in VASP."}, "notes": ["A shallow level's depth isn't the hybrid's own, since the model takes its mass and permittivity from the study in r²SCAN.", "The remaining notes are on the crystal's structure and ground state.", "r²SCAN puts Cu's and Ag's filled d levels too high, so such a compound's gap is typically 0.6 to 1.1 eV too narrow, and can close."], "caution": "Some of these results are doubtful; see the notes after them.", "structure": {"cell": {"a": 5.587, "c": 10.934}, "sites": [["Cu", "4d", 0, 0.5, 0.25], ["Hg", "2a", 0, 0, 0], ["Sn", "2b", 0, 0, 0.5], ["S", "8i", 0.2399, 0.2399, 0.3588]], "relaxed_in": "r²SCAN", "starting_structure": "a calculated one from the Materials Project"}, "values": {"host_band_gap_eV": 0.69, "stable_charges": [3, 1, 0], "further_charges_may_be_stable": true, "transition_levels": [{"charges": "+3/+1", "above_valence_band_eV": 0.25, "below_conduction_band_eV": 0.44}, {"charges": "+1/0", "above_valence_band_eV": 0.69, "below_conduction_band_eV": 0.0, "kind": "shallow donor"}]}, "ground_state": {"method": "r²SCAN", "program": "our DFT code", "energy_above_hull_meV_per_atom": 6, "magnetic_order": "none"}, "notes_on_the_results": {"notes": ["Charges from +3 to +1 were calculated, in a supercell of 48 atoms whose images lie 10.4 Å apart. There, at one mean-value k-point, away from Γ, VASP relaxed nine defect structures with PBEsol, and then, with r²SCAN, the best at each charge that the defect held. A relaxation stops, often at its first step in the second functional, once it is predicted to gain under 4 meV more in the first or 8 meV in the second, and that gain is counted. One that runs out of steps may have up to 50 meV left. The size correction (after Kumagai and Oba) uses a static permittivity of 18.3 to 18.4 by axis, from our DFT code's perturbation theory with r²SCAN. That functional gives this crystal next to no gap, so the permittivity is a rough one, from a coarse k-mesh that avoids the points of high symmetry.", "VASP then ran HSE06 on three of the defect's structures and on the perfect cell, with the atoms held. Those are the states that were stable in r²SCAN or might become so, and the hybrid hasn't tested any other charge. The valence-band top is the perfect cell's highest level, moved by HSE06's own step from its k-point to the true top, and the gap of 0.7 eV is HSE06's by our DFT code. Spin–orbit coupling is left out, and may narrow that gap by up to a few tenths of an eV. The step from the perfect cell's highest filled level to the valence-band top is 0.23 eV, by two HSE06 runs in our DFT code on r²SCAN's structures: the perfect supercell at its one k-point, and the crystal's own cell on a k-mesh. Having only one k-point shifts that level, usually downwards through the exact exchange, and counting the step from it cancels that error.", "As the Fermi level rises through the gap, the defect's charge goes from +3 to +1, then 0. (+3/+1) lies 0.25 eV above the valence-band top and 0.44 eV below the conduction-band bottom. It takes more than one electron at once, but there the charge +2 lies 0.04 eV higher, so near that a negative U isn't shown. (+1/0) is shallow: no supercell had that charge, and a hydrogen-like model with a calculated band mass of 0.088 free-electron masses binds it by under 0.01 eV. No negative state was found to be stable in the gap.", "Counting from the valence-band top, the study from r²SCAN's energies, in the same gap, has (+3/+2) at 0.33 eV; (+2/+1) at 0.35 eV; (+1/0) shallow, under 0.01 eV from the conduction-band bottom by a hydrogen-like model.", "At a charge of +3, it has 4 S at 2.45 Å, where Cu had 4 S at 2.31 Å. At a charge of +1, it has 4 S at 2.70 to 2.77 Å, where Cu had 4 S at 2.31 Å.", "No run was made at a charge of 0, so a deeper state there isn't ruled out. No run was made at a negative charge, since the search stops where PBEsol shows no level of the defect's own for more electrons, so such a state isn't ruled out. That near the valence-band top, and at so high a charge, (+3/+1) may not lie in the gap at all, given the error of the correction for the cell's size. Not every starting structure settled in the search for a distortion that traps an electron at a charge of +3, so a lower state at a charge of +2 may have been missed.", "With so narrow a gap in r²SCAN the bands are far from parabolic, so the band mass is rough, and so is a shallow level's depth. Only the nearest neighbours are listed, so longer bonds may be left out."]}, "run_times": {"this_property": ["Our DFT code, r²SCAN single point (8 atoms, 75 k-points): 6 s on 4 vCPUs (AMD EPYC).", "Our DFT code, HSE06 single point with band energies, 2 runs (8 atoms, 5×5×5 k-mesh): 45 s (bands at 1 k-point) and 64 s (bands at 3 k-points) on 16 vCPUs (AMD EPYC).", "Our DFT code, HSE06 single point (8 atoms, 5×5×5 k-mesh): 38 s on 16 vCPUs (AMD EPYC).", "Our DFT code, r²SCAN single point with band energies (8 atoms, 147 k-points, bands at 4 k-points): 13 s on 4 vCPUs (Intel Xeon).", "Our DFT code, r²SCAN DFPT permittivity and Born charges with their ground state (8 atoms, 75 k-points): 9.5 min on 4 vCPUs (AMD EPYC).", "Our DFT code, r²SCAN DFPT Γ-point phonons with their ground state (8 atoms, 75 k-points): 7.8 min on 16 vCPUs (AMD EPYC).", "pydefect, finite-size charge corrections, 21 runs: 2 to 3 s each on 4 vCPUs (AMD EPYC), summing to 47 s.", "Our DFT code, HSE06 single point of the perfect supercell for the step to the valence-band top (48 atoms, 1 k-point): 12 s on 16 vCPUs (Intel Xeon).", "Our DFT code, HSE06 single point with band edges for the step to the valence-band top (8 atoms, 125 k-points): 13 s on 16 vCPUs (Intel Xeon).", "Its runs, timed or not, include those on the perfect crystal, and the semilocal search for the defect's structures."]}}